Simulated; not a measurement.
{"material": "Ag(111) on Si₃N₄(10−10) (α-silicon nitride structure)", "family": "metal films on covalent crystals", "design": {"metal": "Ag(111)", "substrate": "alpha-Si3N4(10-10)"}, "interface": "Ag(111) on Si₃N₄(10−10) (α-silicon nitride structure)", "metal_structure": "fcc", "model": "A clean film on a clean face, at 0 K. It is strained to a common cell with at least six of its atoms to a layer, and never to a smaller one or a multiple of that, even where the two lattices match, so it usually meets the face at many different sites. The work of adhesion is the work to part them, or twice the metal's surface energy if that is less. The contact angle follows from it by the Young–Dupré equation.", "method": "r²SCAN+rVV10 with PAW, in the DFT code. The learned potential PET-MAD searched for the face's reconstruction and the film's placing, and DFT relaxed the lowest that it found, with the ceramic's lower half held and the film's outer layers rigid. There is no dipole correction. The search had left different reconstructions on the slab's top and its underside, and the film was laid on each. The first is the top's, and the second is the underside's, copied to the top. The work is counted from the more stable interface, which is the first, to the lower of the two bare slabs and of the two free films. The structures, the distances and the work before the sides relax are that interface's. The ceramic's surface energy is that of a slab with the lower of those two reconstructions on both sides, by r²SCAN+rVV10, with its own PAW datasets and a smooth cutoff centred on 510 eV. Each material's crystal, the ceramic's surface energy and the metal's were calculated once beforehand, and aren't among this design's timed runs. The crystals are from the DFT code, and a surface energy whose method isn't given above is from the DFT code.", "check_against_measurements": {"summary": "This method failed its check. The work of adhesion was compared with published wetting, mostly read at second hand. Nearly all is of liquid drops, whose works were divided by 0.78, the median ratio of the liquids' measured tensions to the calculated surface energies. On 27 pairs, changes were 0.65 J/m² off, where 0.45 was allowed and predicting none gives 0.61, and the values were 0.7 J/m² too high on average, perhaps because the measured faces were oxidised. Changes of metal on one crystal were 0.44 off, against 0.70, and changes of crystal 0.92, against 0.36. The angle was not scored, and the height and the barrier are unchecked. Only six of the listed crystals were compared, and no film of Sb, Bi or a compound.", "properties": {}}, "caution": "Some of these results are doubtful; see the notes after them.", "work_of_adhesion_J_per_m2": 1.2, "work_to_part_J_per_m2": 1.2, "work_to_part_before_sides_relax_J_per_m2": 2.14, "work_to_part_by_PET_MAD_J_per_m2": null, "given_back_as_sides_relax_J_per_m2": null, "contact_angle_degrees": 92, "metal_surface_energy_J_per_m2": 1.24, "ceramic_surface_energy_mean_of_both_faces_J_per_m2": 2.9, "first_layer_above_highest_ceramic_atom_angstrom": 1.98, "first_layer_to_nearest_ceramic_atom": {"Ag–Si": {"least_angstrom": 2.51, "mean_angstrom": 2.87, "film_atoms": 12, "film_atoms_near_the_least": 5, "near_means_within_angstrom": 0.35}, "Ag–N": {"least_angstrom": 2.27, "mean_angstrom": 2.77, "film_atoms": 12, "film_atoms_near_the_least": 4, "near_means_within_angstrom": 0.35}}, "in_the_top_angstrom_of_a_cell_of_the_bare_face": "5 N and 3 Si, for the reconstruction under the film", "area_angstrom2": 86.9, "film_principal_strains": [0.0341, -0.0259], "angle_as_laid_between_film_shortest_in_plane_bond_and_face_shortest_repeat_degrees": 0.0, "k_mesh": [5, 2, 1], "electron_barrier_with_HSE06_edges_eV": 4.03, "ceramic_HSE06_gap_on_its_mesh_eV": 6.14, "barrier_range_over_the_middle_atoms_eV": 0.61, "barrier_definition": "The bulk's HSE06 conduction edge, lined up on the electrostatic potential at the slab's middle atoms, less the slab's r²SCAN+rVV10 Fermi level. The range is the span of those atoms' line-ups. That span is between single sites of a thin, relaxed slab, and isn't the mean's error. In 173 test designs the innermost atoms alone moved the mean by at most about 0.25 eV.", "crystals": ["Si₃N₄ is indexed in P31c, with a = 7.742 Å, c = 5.614 Å, as DFT relaxed it. It started from the Materials Project's entry mp-2245, which PET-MAD relaxed first."], "structure_relaxed_by_PET_MAD": {"cell_angstrom": [[0.0, 5.614, 0.0], [-15.484, 0.0, 0.0], [0.0, 0.0, 32.218]], "elements": ["Si", "Si", "Si", "Si", "N", "N", "N", "N", "N", "N", "N", "N", "N", "N", "Si", "Si", "Si", "Si", "Si", "Si", "Si", "Si", "N", "N", "N", "N", "N", "N", "N", "N", "N", "N", "N", "N", "Si", "Si", "Si", "Si", "Si", "Si", "Si", "Si", "N", "N", "N", "N", "N", "N", "N", "N", "N", "N", "Si", "Si", "Si", "Si", "Si", "Si", "Si", "Si", "N", "N", "N", "N", "N", "N", "N", "N", "N", "N", "Si", "Si", "Si", "Si", "Si", "Si", "Si", "Si", "N", "N", "N", "N", "N", "N", "N", "N", "N", "N", "N", "N", "Si", "Si", "Si", "Si", "Si", "Si", "Si", "Si", "N", "N", "N", "N", "N", "N", "N", "N", "N", "N", "Si", "Si", "Si", "Si", "Ag", "Ag", "Ag", "Ag", "Ag", "Ag", "Ag", "Ag", "Ag", "Ag", "Ag", "Ag", "Ag", "Ag", "Ag", "Ag", "Ag", "Ag", "Ag", "Ag", "Ag", "Ag", "Ag", "Ag", "Ag", "Ag", "Ag", "Ag", "Ag", "Ag", "Ag", "Ag", "Ag", "Ag", "Ag", "Ag", "Ag", "Ag", "Ag", "Ag", "Ag", "Ag", "Ag", "Ag", "Ag", "Ag", "Ag", "Ag"], "positions_angstrom": [[-2.397, 2.64, 6.534], [-10.139, 2.64, 6.534], [-4.316, 4.49, 6.71], [-12.058, 4.49, 6.71], [-6.486, 2.674, 5.5], [-14.228, 2.674, 5.5], [-5.366, 0.078, 5.989], [-13.108, 0.078, 5.989], [-3.924, 2.968, 5.928], [-11.666, 2.968, 5.928], [-1.309, 1.409, 6.053], [-9.051, 1.409, 6.053], [-1.311, 3.94, 6.152], [-9.053, 3.94, 6.152], [-0.106, 2.694, 6.346], [-7.848, 2.694, 6.346], [-1.415, 5.501, 6.854], [-9.157, 5.501, 6.854], [-6.213, 0.022, 7.577], [-13.955, 0.022, 7.577], [-5.227, 1.82, 6.013], [-12.969, 1.82, 6.013], [-3.04, 5.444, 7.486], [-10.782, 5.444, 7.486], [-5.354, 4.26, 8.086], [-13.096, 4.26, 8.086], [-0.1, 5.583, 8.052], [-7.843, 5.583, 8.052], [-15.394, 2.735, 8.14], [-7.652, 2.735, 8.14], [-5.274, 1.491, 8.033], [-13.016, 1.491, 8.033], [-2.644, 2.432, 8.268], [-10.386, 2.432, 8.268], [-3.626, 1.061, 8.594], [-11.368, 1.061, 8.594], [-6.079, 2.876, 8.725], [-13.822, 2.876, 8.725], [-1.23, 2.677, 9.21], [-8.972, 2.677, 9.21], [-0.337, 5.523, 9.775], [-8.079, 5.523, 9.775], [-1.194, 1.302, 10.279], [-8.936, 1.302, 10.279], [-1.208, 4.09, 10.213], [-8.95, 4.09, 10.213], [-3.872, 0.802, 10.279], [-11.614, 0.802, 10.279], [-6.017, 2.644, 10.432], [-13.76, 2.644, 10.432], [-6.566, 5.425, 10.652], [-14.308, 5.425, 10.652], [-5.442, 1.1, 10.974], [-13.184, 1.1, 10.974], [-2.522, 1.1, 11.358], [-10.264, 1.1, 11.358], [-6.393, 3.907, 11.523], [-14.135, 3.907, 11.523], [-1.589, 3.88, 11.896], [-9.328, 3.88, 11.902], [-2.734, 2.614, 12.203], [-10.465, 2.607, 12.234], [-2.222, 5.407, 12.442], [-9.93, 5.427, 12.47], [-15.493, 3.57, 12.539], [-7.752, 3.56, 12.543], [-5.073, 1.315, 12.657], [-12.812, 1.311, 12.66], [-5.116, 4.115, 12.681], [-12.855, 4.107, 12.683], [-4.197, 2.739, 13.15], [-11.942, 2.732, 13.176], [-5.171, 5.539, 13.652], [-12.941, 5.532, 13.651], [-2.26, 5.547, 14.162], [-10.03, 5.515, 14.188], [-7.556, 3.902, 14.222], [-15.301, 3.897, 14.225], [-6.748, 5.448, 14.364], [-14.49, 5.435, 14.394], [-1.454, 4.13, 14.736], [-9.2, 4.098, 14.745], [-3.864, 5.575, 14.771], [-11.638, 5.547, 14.763], [-3.93, 2.782, 14.881], [-11.681, 2.766, 14.923], [-1.451, 1.346, 14.692], [-9.234, 1.254, 14.961], [-6.764, 2.647, 15.124], [-14.514, 2.624, 15.118], [-7.493, 1.094, 15.239], [-15.313, 1.094, 15.205], [-2.262, 2.753, 15.416], [-10.044, 2.814, 15.54], [-5.267, 2.798, 16.038], [-13.048, 2.731, 16.057], [-4.096, 5.568, 16.487], [-11.886, 5.49, 16.478], [-5.156, 1.292, 16.933], [-12.933, 1.212, 16.939], [-5.298, 4.339, 16.869], [-13.08, 4.265, 16.908], [-0.042, 0.498, 16.838], [-7.721, 0.477, 16.857], [-2.053, 2.528, 17.067], [-9.803, 2.479, 17.175], [-2.735, 5.388, 17.447], [-10.458, 5.296, 17.307], [-1.585, 0.97, 17.403], [-9.369, 0.873, 16.976], [-6.265, 5.662, 17.6], [-14.082, 5.597, 17.57], [-2.594, 0.78, 19.758], [-2.612, 3.612, 19.019], [-5.171, 2.152, 19.552], [-7.702, 0.844, 19.742], [-5.184, 4.946, 19.801], [-7.75, 3.665, 19.592], [-10.341, 2.445, 19.417], [-12.948, 1.045, 19.68], [-10.365, 5.211, 19.584], [-12.982, 3.827, 19.566], [-0.108, 2.332, 19.624], [0.028, 5.154, 19.741], [-0.96, 0.929, 22.053], [-1.029, 3.735, 21.935], [-3.553, 2.337, 21.882], [-6.104, 0.862, 22.069], [-3.541, 5.092, 22.036], [-6.163, 3.629, 22.033], [-8.755, 2.281, 21.926], [-11.269, 0.929, 21.938], [-8.745, 5.078, 21.988], [-11.292, 3.714, 21.876], [-13.878, 2.369, 21.985], [-13.832, 5.15, 22.06], [0.682, 0.893, 24.365], [0.682, 3.7, 24.365], [-1.898, 2.297, 24.365], [-4.479, 0.893, 24.365], [-1.898, 5.104, 24.365], [-4.479, 3.7, 24.365], [-7.06, 2.297, 24.365], [-9.64, 0.893, 24.365], [-7.06, 5.104, 24.365], [-9.64, 3.7, 24.365], [-12.221, 2.297, 24.365], [-12.221, 5.104, 24.365], [-2.758, 0.893, 26.718], [-2.758, 3.7, 26.718], [-5.339, 2.297, 26.718], [-7.92, 0.893, 26.718], [-5.339, 5.104, 26.718], [-7.92, 3.7, 26.718], [-10.501, 2.297, 26.718], [-13.081, 0.893, 26.718], [-10.501, 5.104, 26.718], [-13.081, 3.7, 26.718], [-0.178, 2.297, 26.718], [-0.178, 5.104, 26.718]]}, "structure_relaxed_by_DFT": {"cell_angstrom": [[0.0, 5.614, 0.0], [-15.484, 0.0, 0.0], [0.0, 0.0, 32.218]], "elements": ["Si", "Si", "Si", "Si", "N", "N", "N", "N", "N", "N", "N", "N", "N", "N", "Si", "Si", "Si", "Si", "Si", "Si", "Si", "Si", "N", "N", "N", "N", "N", "N", "N", "N", "N", "N", "N", "N", "Si", "Si", "Si", "Si", "Si", "Si", "Si", "Si", "N", "N", "N", "N", "N", "N", "N", "N", "N", "N", "Si", "Si", "Si", "Si", "Si", "Si", "Si", "Si", "N", "N", "N", "N", "N", "N", "N", "N", "N", "N", "Si", "Si", "Si", "Si", "Si", "Si", "Si", "Si", "N", "N", "N", "N", "N", "N", "N", "N", "N", "N", "N", "N", "Si", "Si", "Si", "Si", "Si", "Si", "Si", "Si", "N", "N", "N", "N", "N", "N", "N", "N", "N", "N", "Si", "Si", "Si", "Si", "Ag", "Ag", "Ag", "Ag", "Ag", "Ag", "Ag", "Ag", "Ag", "Ag", "Ag", "Ag", "Ag", "Ag", "Ag", "Ag", "Ag", "Ag", "Ag", "Ag", "Ag", "Ag", "Ag", "Ag", "Ag", "Ag", "Ag", "Ag", "Ag", "Ag", "Ag", "Ag", "Ag", "Ag", "Ag", "Ag", "Ag", "Ag", "Ag", "Ag", "Ag", "Ag", "Ag", "Ag", "Ag", "Ag", "Ag", "Ag"], "positions_angstrom": [[-2.397, 2.64, 6.534], [-10.139, 2.64, 6.534], [-4.316, 4.49, 6.71], [-12.058, 4.49, 6.71], [-6.486, 2.674, 5.5], [-14.228, 2.674, 5.5], [-5.366, 0.078, 5.989], [-13.108, 0.078, 5.989], [-3.924, 2.968, 5.928], [-11.666, 2.968, 5.928], [-1.309, 1.409, 6.053], [-9.051, 1.409, 6.053], [-1.311, 3.94, 6.152], [-9.053, 3.94, 6.152], [-0.106, 2.694, 6.346], [-7.848, 2.694, 6.346], [-1.415, 5.501, 6.854], [-9.157, 5.501, 6.854], [-6.213, 0.022, 7.577], [-13.955, 0.022, 7.577], [-5.227, 1.82, 6.013], [-12.969, 1.82, 6.013], [-3.04, 5.444, 7.486], [-10.782, 5.444, 7.486], [-5.354, 4.26, 8.086], [-13.096, 4.26, 8.086], [-0.1, 5.583, 8.052], [-7.843, 5.583, 8.052], [-15.394, 2.735, 8.14], [-7.652, 2.735, 8.14], [-5.274, 1.491, 8.033], [-13.016, 1.491, 8.033], [-2.644, 2.432, 8.268], [-10.386, 2.432, 8.268], [-3.626, 1.061, 8.594], [-11.368, 1.061, 8.594], [-6.079, 2.876, 8.725], [-13.822, 2.876, 8.725], [-1.23, 2.677, 9.21], [-8.972, 2.677, 9.21], [-0.337, 5.523, 9.775], [-8.079, 5.523, 9.775], [-1.194, 1.302, 10.279], [-8.936, 1.302, 10.279], [-1.208, 4.09, 10.213], [-8.95, 4.09, 10.213], [-3.872, 0.802, 10.279], [-11.614, 0.802, 10.279], [-6.017, 2.644, 10.432], [-13.76, 2.644, 10.432], [-6.566, 5.425, 10.652], [-14.308, 5.425, 10.652], [-5.442, 1.1, 10.974], [-13.184, 1.1, 10.974], [-2.522, 1.1, 11.358], [-10.264, 1.1, 11.358], [-6.393, 3.907, 11.523], [-14.135, 3.907, 11.523], [-1.591, 3.882, 11.897], [-9.326, 3.88, 11.904], [-2.736, 2.614, 12.198], [-10.464, 2.607, 12.232], [-2.226, 5.407, 12.441], [-9.929, 5.427, 12.47], [-15.493, 3.579, 12.537], [-7.75, 3.569, 12.544], [-5.075, 1.313, 12.654], [-12.811, 1.31, 12.656], [-5.116, 4.114, 12.679], [-12.853, 4.108, 12.678], [-4.196, 2.737, 13.149], [-11.942, 2.732, 13.173], [-5.168, 5.536, 13.651], [-12.94, 5.532, 13.647], [-2.256, 5.551, 14.163], [-10.026, 5.514, 14.19], [-7.553, 3.902, 14.225], [-15.301, 3.9, 14.224], [-6.744, 5.447, 14.368], [-14.489, 5.438, 14.389], [-1.452, 4.132, 14.733], [-9.198, 4.096, 14.745], [-3.862, 5.576, 14.764], [-11.635, 5.547, 14.753], [-3.928, 2.781, 14.877], [-11.682, 2.77, 14.918], [-1.448, 1.357, 14.678], [-9.229, 1.258, 14.963], [-6.758, 2.647, 15.124], [-14.512, 2.628, 15.114], [-7.485, 1.096, 15.238], [-15.316, 1.1, 15.193], [-2.258, 2.756, 15.414], [-10.049, 2.821, 15.543], [-5.259, 2.792, 16.039], [-13.048, 2.734, 16.055], [-4.09, 5.568, 16.479], [-11.89, 5.488, 16.466], [-5.166, 1.278, 16.921], [-12.936, 1.206, 16.92], [-5.295, 4.337, 16.86], [-13.084, 4.269, 16.904], [-0.041, 0.512, 16.819], [-7.72, 0.481, 16.855], [-2.065, 2.525, 17.07], [-9.826, 2.466, 17.179], [-2.728, 5.397, 17.439], [-10.455, 5.284, 17.284], [-1.568, 0.98, 17.444], [-9.371, 0.868, 16.959], [-6.272, 5.647, 17.607], [-14.096, 5.602, 17.574], [-2.615, 0.756, 19.756], [-2.64, 3.6, 19.009], [-5.163, 2.182, 19.582], [-7.705, 0.875, 19.732], [-5.207, 4.972, 19.778], [-7.762, 3.69, 19.59], [-10.351, 2.457, 19.409], [-12.949, 1.05, 19.664], [-10.36, 5.223, 19.552], [-12.988, 3.821, 19.574], [-0.145, 2.316, 19.632], [0.028, 5.144, 19.721], [-0.971, 0.92, 22.007], [-1.029, 3.734, 21.905], [-3.556, 2.318, 21.882], [-6.105, 0.864, 22.021], [-3.56, 5.071, 21.992], [-6.173, 3.631, 21.987], [-8.753, 2.298, 21.898], [-11.277, 0.936, 21.9], [-8.761, 5.097, 21.953], [-11.295, 3.726, 21.855], [-13.89, 2.374, 21.946], [-13.832, 5.157, 22.004], [0.682, 0.894, 24.278], [0.682, 3.702, 24.278], [-1.898, 2.298, 24.278], [-4.479, 0.894, 24.278], [-1.898, 5.105, 24.278], [-4.479, 3.702, 24.278], [-7.06, 2.298, 24.278], [-9.64, 0.894, 24.278], [-7.06, 5.105, 24.278], [-9.64, 3.702, 24.278], [-12.221, 2.298, 24.278], [-12.221, 5.105, 24.278], [-2.758, 0.894, 26.631], [-2.758, 3.702, 26.631], [-5.339, 2.298, 26.631], [-7.92, 0.894, 26.631], [-5.339, 5.105, 26.631], [-7.92, 3.702, 26.631], [-10.501, 2.298, 26.631], [-13.081, 0.894, 26.631], [-10.501, 5.105, 26.631], [-13.081, 3.702, 26.631], [-0.178, 2.298, 26.631], [-0.178, 5.105, 26.631]]}, "notes_on_the_results": {"warnings": ["The film lies on a reconstruction that, when bare, is 0.28 J/m² above the other. The work to part assumes that the face has time to rebuild as it's bared, and would be 1.48 J/m² if it hadn't. A film that is laid cold may stay on the lower reconstruction, where it takes 0.96 J/m² to part.", "The face's reconstructions come from short searches, so the film or the bare face may prefer yet another."], "why_null": "work_to_part_by_PET_MAD_J_per_m2 and given_back_as_sides_relax_J_per_m2 weren't calculated for the slabs that give the work to part."}, "run_times": ["search of a film's placings with PET-MAD (160 atoms): 248 s on 16 vCPUs (AMD EPYC).", "r²SCAN+rVV10 relaxation of a slab, 5 runs (48 to 160 atoms): 60 to 2,491 s each on 16 vCPUs (AMD EPYC, Intel Xeon).", "r²SCAN+rVV10 single point of a bare slab, 2 runs (112 atoms): 52 to 106 s each on 16 vCPUs (Intel Xeon).", "r²SCAN+rVV10 single point of a bare film in the DFT code, 2 runs (48 atoms): 116 to 125 s each on 16 vCPUs (Intel Xeon).", "r²SCAN+rVV10 single point of a joined cell, 2 runs (160 atoms): 169 to 200 s each on 16 vCPUs (Intel Xeon).", "r²SCAN+rVV10 single point of a crystal (28 atoms): 23 s on 16 vCPUs (Intel Xeon).", "HSE06 single point of a crystal (28 atoms): 81 s on 16 vCPUs (Intel Xeon).", "search of a film's placings with PET-MAD (160 atoms): 95 s on 16 vCPUs (AMD EPYC).", "r²SCAN+rVV10 relaxation of a joined cell (160 atoms): 1,703 s on 16 vCPUs (Intel Xeon).", "r²SCAN+rVV10 relaxation of a bare slab, 2 runs (112 atoms): 115 to 565 s each on 16 vCPUs (Intel Xeon).", "r²SCAN+rVV10 relaxation of a bare film in the DFT code, 2 runs (48 atoms): 144 to 182 s each on 16 vCPUs (AMD EPYC, Intel Xeon)."]}